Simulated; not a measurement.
{"formula": "NaBiZn2F8", "space_group": "Cmmm", "property": "electric field gradients and quadrupole couplings", "method": {"name": "r²SCAN", "program": "dft", "known_error": "In our tests on 74 crystals, 83 quadrupole couplings of various elements lay typically 10% from the measured ones, and within 25% four times in five, though small ones can be far off."}, "notes": ["The gradients are for atoms at rest. Vzz is the tensor's principal value of largest size. A coupling is the size of eQVzz/h, for the isotope's tabulated quadrupole moment Q (Stone, IAEA, INDC(NDS)-0833, 2021, and for Bi arXiv:2503.19488). A site's number counts its element's sites in the structure's order. The gradients are calculated with harder PAW data than usual, which can change the gradients at elements other than Bi by about a tenth.", "Spin–orbit coupling is left out, which can move the gradients at and beside Bi. In our tests it moved some heavy elements' by next to nothing, and Bi's in Bi₂Se₃ by over half.", "The remaining notes are on the crystal's structure and ground state.", "Without spin–orbit coupling, the gap in r²SCAN of a compound of Pb, Bi or Po can be far wider than the real one, as it is in PbTe and Bi₂Te₃.", "With spin–orbit coupling a gap in r²SCAN is usually too narrow, so it needn't be nearer the real one than the gap without."], "caution": "Some of these results are doubtful; see the notes after them.", "values": {"sites": {"Na": {"Vzz_1e21_V_per_m2": 0.62, "asymmetry": 0.88, "isotope": "23Na", "quadrupole_coupling_size_MHz": 1.57, "highest_NQR_line_MHz": 0.879}, "Bi": {"Vzz_1e21_V_per_m2": 5.86, "asymmetry": 0.78, "Vzz_axis": "along b (towards a neighbouring F)", "isotope": "209Bi", "quadrupole_coupling_size_MHz": 59.8, "highest_NQR_line_MHz": 9.46}, "Zn": {"Vzz_1e21_V_per_m2": 3.87, "asymmetry": 0.51, "isotope": "67Zn", "quadrupole_coupling_size_MHz": 11.4, "highest_NQR_line_MHz": 3.27}, "F1": {"Vzz_1e21_V_per_m2": -7.18, "asymmetry": 0.78}, "F2": {"Vzz_1e21_V_per_m2": -6.56, "asymmetry": 0.18}, "F3": {"Vzz_1e21_V_per_m2": 8.18, "asymmetry": 0.37}}}, "structure": {"cell": {"a": 7.029, "b": 7.126, "c": 6.615}, "sites": [["Na", "2a", 0, 0, 0], ["Bi", "2d", 0, 0, 0.5], ["Zn", "4l", 0, 0.5, 0.2311], ["F", "4i", 0, 0.3164, 0], ["F", "4j", 0, 0.3213, 0.5], ["F", "8o", 0.2181, 0, 0.2515]], "relaxed_in": "r²SCAN", "starting_structure": "a calculated one from the Alexandria database"}, "ground_state": {"method": "r²SCAN", "program": "dft", "energy_above_hull_meV_per_atom": 69, "magnetic_order": "none"}, "notes_on_the_results": {"notes": ["By Löwdin's projections, Bi's p orbital along the axis of Vzz holds 0.41 electrons, and the two across it 0.41 each on average. These counts move charge from anions to cations, so they compare only between sites with like neighbours, and to about 0.03 electron. In our tests an imbalance of under 0.2 electron followed the gradient poorly.", "Where the asymmetry is near 1, Vzz's sign and axis say little."]}, "run_times": {"this_property": ["r²SCAN single point with electric field gradients (12 atoms, 256 k-points, 800 eV cutoff): 55 s on 4 vCPUs (Intel Xeon).", "r²SCAN single point (12 atoms, 256 k-points): 28 s on 4 vCPUs (Intel Xeon).", "Together these used 5.5 vCPU-minutes."]}}